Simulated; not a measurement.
{"formula": "MnF3", "space_group": "Pm-3m", "property": "electric field gradients and quadrupole couplings", "method": {"name": "r²SCAN+U (U = 1.7 eV on Mn)", "program": "dft", "known_error": "In our tests on 74 crystals, none a known magnet or with a U, 83 quadrupole couplings lay typically 10% from the measured ones, but small ones can be far off, and in four salts with nearly degenerate d orbitals Fe's Mössbauer splittings were mostly 1.6 to 3 times too large."}, "notes": ["The gradients are for atoms at rest. Vzz is the tensor's principal value of largest size.", "The gradients are those of the magnetic state, whose order, uneven filling of the orbitals or slight distortion can give a site a gradient or an asymmetry that the structure's symmetry forbids. Where it makes a site's atoms differ, the largest is given.", "The remaining notes are on the crystal's structure and ground state.", "r²SCAN+U can choose the wrong magnetic order, or give one to a crystal that really has none."], "caution": "The crystal's structure or ground state is in some doubt; see the notes after the results.", "values": {"sites": {"Mn": {"Vzz_1e21_V_per_m2": 0.0}, "F": {"Vzz_1e21_V_per_m2": 17.2, "asymmetry": 0.0, "Vzz_axis": "along ⟨100⟩ (towards a neighbouring Mn)"}}}, "structure": {"cell": {"a": 3.837}, "sites": [["Mn", "1a", 0, 0, 0], ["F", "3d", 0.5, 0, 0]], "relaxed_in": "r²SCAN+U (U = 1.7 eV on Mn)", "starting_structure": "a calculated one from the Open Quantum Materials Database"}, "ground_state": {"method": "r²SCAN+U", "program": "dft", "energy_above_hull_meV_per_atom": 23, "magnetic_order": "ferromagnetic", "kind_of_order_is_decided_in_this_method": false}, "notes_on_the_results": {"notes": ["Among the atoms of F, Vzz lies along 3 different directions.", "By Löwdin's projections, F's p orbital along the axis of Vzz holds 1.73 electrons, and the two across it 1.96 each on average. These counts move charge from anions to cations, so they compare only between sites with like neighbours, and to about 0.03 electron. In our tests such counts followed large changes of a gradient, but not always those of about 10%.", "The remaining notes are on the crystal's structure and ground state.", "The crystal's relaxation began in space group P321 with 12 atoms in the primitive cell, and ended within 0.03 Å of the higher symmetry of space group Pm-3m.", "The crystal lies 23 meV per atom above another structure of this formula, a measured one (COD 2310706) in space group C2/c.", "The Mn ions lie on a symmetry axis and, by a rough count from the net moment, may have their d level partly filled, and no run started from a Jahn–Teller distortion that alternates from ion to ion. So r²SCAN+U could have missed a gap that needs such a distortion, or an order of the orbitals or charges.", "The electrons with a U may settle in several states, and this is the lowest that a search found in this cell.", "The crystal comes out as a metal with its U, which suits insulators: a U favours moments, and an order of charges or orbitals that would open a gap can be missed."]}, "run_times": {"this_property": ["r²SCAN+U single point with electric field gradients, 2 runs (12 atoms, spin-polarised): 25 s (486 k-points) and 58 s (1,152 k-points) on 16 vCPUs (Intel Xeon).", "r²SCAN+U single point (12 atoms, 486 k-points, spin-polarised): 34 s on 16 vCPUs (Intel Xeon).", "Together these used 31 vCPU-minutes."]}}